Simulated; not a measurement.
{"series": "On LaF₃(0001), MCl₄ hands one Cl to one La atom, and leaves with one of the surface's halogen atoms", "what_changes": "the central atom M", "about": "These values are gathered from the members' own records, and the series may have further members that aren't given here. A pair of members is compared in the methods that have both. The methods disagree on it if two put it in opposite orders, each by more than any stated margin, and it's otherwise too close to tell if one is within that margin. Signs are counted likewise. A percentage is null where the mean size is within the margin. Agreement between methods doesn't show that they're right.", "quantities": [{"quantity": "the barrier from the lowest earlier minimum on the surface to the saddle, in eV", "methods_and_checks": ["A model of a step in thermal atomic layer etching. Materials and reagents are varied systematically, so this pair needn't be a known or workable etch. A star marks what is bound to the surface. Each gas is the one written molecule, though some would condense or form dimers, as those of Al and Ga do strongly. Plane-wave PAW DFT on slabs in the DFT code, with no zero-point terms. A learned potential proposed the structures, r²SCAN+rVV10 converged them, and any other method is a single point on those. This sort missed our check against the temperatures at which chlorosilanes begin to exchange Cl for F on fluoride powders, which tests only an order. Over 14 cases, the path's highest point over the free reagent in r²SCAN+rVV10 put 16 of 22 like pairs (73%) in the measured order, where the mark was 75% and chance gives 50%. No other reagent or sort of surface was tested. Si(CH₃)₄, which doesn't react, lay above SiCl₄ on 5 of the 5 fluorides that have both values, where the mark was 5 of 6. No single step's measured barrier was found. RPBE has no dispersion term, so can put a state that dispersion binds, as it does a large adsorbed molecule, far too high. The methods' agreement is therefore also counted without it. A search with twice the effort and another seed led DFT to a highest saddle or a product over 0.1 eV lower in 8 of 28 repeated cases (by up to 1.19 eV), and to another sort of outcome in 3. On bare oxides alone, it found a lower one in 4 of 7. "], "members": [{"member": "C", "note": "F* + CCl₄ → Cl* + CFCl₃. C goes to a bridging F that isn't bonded to that La atom. Its own record lists a doubt.", "r²SCAN+rVV10": 1.68, "HSE06-D3(BJ)": 1.84, "rev-vdW-DF2": 1.6, "RPBE": 1.66}, {"member": "Ge", "note": "F* + GeCl₄ → Cl* + GeFCl₃. Ge goes to a bridging F of the same La atom. Its own record lists a doubt. Its saddle is very loose, or another motion's.", "r²SCAN+rVV10": 0.66, "HSE06-D3(BJ)": 0.54, "rev-vdW-DF2": 0.63, "RPBE": 0.62, "ωB97M-V": 0.68}, {"member": "Hf", "note": "F* + HfCl₄ → Cl* + HfFCl₃. Hf goes to a bridging F of the same La atom. The Hf–F bond is already made at the path's start, and its forming may have a barrier. In r²SCAN+rVV10 this path's own products lie 1.1 eV above the saddle.", "r²SCAN+rVV10": 0.56, "HSE06-D3(BJ)": 0.48, "rev-vdW-DF2": 0.48, "RPBE": 0.26, "ωB97M-V": 0.58}, {"member": "Si", "note": "F* + SiCl₄ → Cl* + SiFCl₃. Si goes to a bridging F of the same La atom. Its own record lists a doubt.", "r²SCAN+rVV10": 0.37, "HSE06-D3(BJ)": 0.36, "rev-vdW-DF2": 0.4, "RPBE": 0.68, "ωB97M-V": 0.39}, {"member": "Sn", "note": "F* + SnCl₄ → Cl* + SnFCl₃. Sn goes to a bridging F that isn't bonded to that La atom. In r²SCAN+rVV10 this path's own products lie 0.6 eV above the saddle.", "r²SCAN+rVV10": 0.91, "HSE06-D3(BJ)": 1.02, "rev-vdW-DF2": 1.04, "RPBE": 1.31, "ωB97M-V": 0.98}, {"member": "Ti", "note": "F* + TiCl₄ → Cl* + TiFCl₃. Ti goes to a bridging F of the same La atom. The Ti–F bond is already made at the path's start, and its forming may have a barrier. The path starts after a move of one of the surface's F, whose barrier is unknown. In r²SCAN+rVV10 this path's own products lie 0.5 eV above the saddle. Its own record lists a doubt. Its saddle is very loose, or another motion's.", "r²SCAN+rVV10": 0.43, "HSE06-D3(BJ)": 0.34, "rev-vdW-DF2": 0.42, "RPBE": 0.34, "ωB97M-V": 0.41}, {"member": "Zr", "note": "F* + ZrCl₄ → Cl* + ZrFCl₃. Zr goes to a bridging F that isn't bonded to that La atom. The Zr–F bond is already made at the path's start, and its forming may have a barrier. In r²SCAN+rVV10 this path's own products lie 1.2 eV above the saddle.", "r²SCAN+rVV10": 0.59, "HSE06-D3(BJ)": 0.49, "rev-vdW-DF2": 0.5, "RPBE": 0.27, "ωB97M-V": 0.59}], "agreement": {"margin": 0.03, "all methods but RPBE": {"on_each_member's_sign": {"agree": 7, "disagree": 0}, "on_each_pair's_order": {"agree": 19, "disagree": 0, "too_close_to_tell": 2}}, "all methods": {"on_each_member's_sign": {"agree": 7, "disagree": 0}, "on_each_pair's_order": {"agree": 14, "disagree": 6, "too_close_to_tell": 1}}, "HSE06-D3(BJ) against r²SCAN+rVV10": {"on_each_member's_sign": {"agree": 7, "disagree": 0}, "on_each_pair's_order": {"agree": 19, "disagree": 0, "too_close_to_tell": 2}, "mean_difference": -0.0186, "mean_absolute_difference_as_percent_of_the_mean_size": 12.9, "mean_absolute_difference_in_changes_between_members_as_percent_of_their_mean_size": 26.9}, "rev-vdW-DF2 against r²SCAN+rVV10": {"on_each_member's_sign": {"agree": 7, "disagree": 0}, "on_each_pair's_order": {"agree": 19, "disagree": 0, "too_close_to_tell": 2}, "mean_difference": -0.0186, "mean_absolute_difference_as_percent_of_the_mean_size": 8.7, "mean_absolute_difference_in_changes_between_members_as_percent_of_their_mean_size": 19.0}, "ωB97M-V against r²SCAN+rVV10": {"on_each_member's_sign": {"agree": 6, "disagree": 0}, "on_each_pair's_order": {"agree": 13, "disagree": 0, "too_close_to_tell": 2}, "mean_difference": 0.0183, "mean_absolute_difference_as_percent_of_the_mean_size": 4.3, "mean_absolute_difference_in_changes_between_members_as_percent_of_their_mean_size": 14.9}, "RPBE against r²SCAN+rVV10": {"on_each_member's_sign": {"agree": 7, "disagree": 0}, "on_each_pair's_order": {"agree": 14, "disagree": 6, "too_close_to_tell": 1}, "mean_difference": -0.00857, "mean_absolute_difference_as_percent_of_the_mean_size": 28.5, "mean_absolute_difference_in_changes_between_members_as_percent_of_their_mean_size": 69.1}}}, {"quantity": "the largest rise on the whole way from the reactants to the products, any desorption included, in eV", "methods_and_checks": ["A model of a step in thermal atomic layer etching. Materials and reagents are varied systematically, so this pair needn't be a known or workable etch. A star marks what is bound to the surface. Each gas is the one written molecule, though some would condense or form dimers, as those of Al and Ga do strongly. Plane-wave PAW DFT on slabs in the DFT code, with no zero-point terms. A learned potential proposed the structures, r²SCAN+rVV10 converged them, and any other method is a single point on those. This sort missed our check against the temperatures at which chlorosilanes begin to exchange Cl for F on fluoride powders, which tests only an order. Over 14 cases, the path's highest point over the free reagent in r²SCAN+rVV10 put 16 of 22 like pairs (73%) in the measured order, where the mark was 75% and chance gives 50%. No other reagent or sort of surface was tested. Si(CH₃)₄, which doesn't react, lay above SiCl₄ on 5 of the 5 fluorides that have both values, where the mark was 5 of 6. No single step's measured barrier was found. RPBE has no dispersion term, so can put a state that dispersion binds, as it does a large adsorbed molecule, far too high. The methods' agreement is therefore also counted without it. A search with twice the effort and another seed led DFT to a highest saddle or a product over 0.1 eV lower in 8 of 28 repeated cases (by up to 1.19 eV), and to another sort of outcome in 3. On bare oxides alone, it found a lower one in 4 of 7. "], "members": [{"member": "C", "note": "F* + CCl₄ → Cl* + CFCl₃. C goes to a bridging F that isn't bonded to that La atom. Its own record lists a doubt.", "r²SCAN+rVV10": 1.68, "HSE06-D3(BJ)": 1.84, "rev-vdW-DF2": 1.6, "RPBE": 1.95}, {"member": "Ge", "note": "F* + GeCl₄ → Cl* + GeFCl₃. Ge goes to a bridging F of the same La atom. Its own record lists a doubt.", "r²SCAN+rVV10": 0.96, "HSE06-D3(BJ)": 0.97, "rev-vdW-DF2": 0.69, "RPBE": 0.97, "ωB97M-V": 0.95}, {"member": "Hf", "note": "F* + HfCl₄ → Cl* + HfFCl₃. Hf goes to a bridging F of the same La atom. The Hf–F bond is already made at the path's start, and its forming may have a barrier. In r²SCAN+rVV10 this path's own products lie 1.1 eV above the saddle.", "HSE06-D3(BJ)": 1.85, "rev-vdW-DF2": 1.38, "RPBE": 0.31, "ωB97M-V": 1.9}, {"member": "Si", "note": "No reliable value was found."}, {"member": "Sn", "note": "F* + SnCl₄ → Cl* + SnFCl₃. Sn goes to a bridging F that isn't bonded to that La atom. In r²SCAN+rVV10 this path's own products lie 0.6 eV above the saddle.", "r²SCAN+rVV10": 1.46, "HSE06-D3(BJ)": 1.45, "rev-vdW-DF2": 1.18, "RPBE": 1.53, "ωB97M-V": 1.4}, {"member": "Ti", "note": "F* + TiCl₄ → Cl* + TiFCl₃. Ti goes to a bridging F of the same La atom. The Ti–F bond is already made at the path's start, and its forming may have a barrier. The path starts after a move of one of the surface's F, whose barrier is unknown. In r²SCAN+rVV10 this path's own products lie 0.5 eV above the saddle. Its own record lists a doubt.", "r²SCAN+rVV10": 1.3, "HSE06-D3(BJ)": 1.33, "rev-vdW-DF2": 0.94, "RPBE": 0.54, "ωB97M-V": 1.29}, {"member": "Zr", "note": "F* + ZrCl₄ → Cl* + ZrFCl₃. Zr goes to a bridging F that isn't bonded to that La atom. The Zr–F bond is already made at the path's start, and its forming may have a barrier. In r²SCAN+rVV10 this path's own products lie 1.2 eV above the saddle. ", "rev-vdW-DF2": 1.36, "RPBE": 0.27, "ωB97M-V": 1.84}]}, {"quantity": "the saddle's energy from the gas, in eV", "methods_and_checks": ["A model of a step in thermal atomic layer etching. Materials and reagents are varied systematically, so this pair needn't be a known or workable etch. A star marks what is bound to the surface. Each gas is the one written molecule, though some would condense or form dimers, as those of Al and Ga do strongly. Plane-wave PAW DFT on slabs in the DFT code, with no zero-point terms. A learned potential proposed the structures, r²SCAN+rVV10 converged them, and any other method is a single point on those. This sort missed our check against the temperatures at which chlorosilanes begin to exchange Cl for F on fluoride powders, which tests only an order. Over 14 cases, the path's highest point over the free reagent in r²SCAN+rVV10 put 16 of 22 like pairs (73%) in the measured order, where the mark was 75% and chance gives 50%. No other reagent or sort of surface was tested. Si(CH₃)₄, which doesn't react, lay above SiCl₄ on 5 of the 5 fluorides that have both values, where the mark was 5 of 6. No single step's measured barrier was found. RPBE has no dispersion term, so can put a state that dispersion binds, as it does a large adsorbed molecule, far too high. The methods' agreement is therefore also counted without it. A search with twice the effort and another seed led DFT to a highest saddle or a product over 0.1 eV lower in 8 of 28 repeated cases (by up to 1.19 eV), and to another sort of outcome in 3. On bare oxides alone, it found a lower one in 4 of 7. "], "members": [{"member": "C", "note": "F* + CCl₄ → Cl* + CFCl₃. C goes to a bridging F that isn't bonded to that La atom. Its own record lists a doubt.", "r²SCAN+rVV10": 1.12, "HSE06-D3(BJ)": 1.24, "rev-vdW-DF2": 1.16, "RPBE": 1.95}, {"member": "Ge", "note": "F* + GeCl₄ → Cl* + GeFCl₃. Ge goes to a bridging F of the same La atom. Its own record lists a doubt. Its saddle is very loose, or another motion's.", "r²SCAN+rVV10": -0.04, "HSE06-D3(BJ)": -0.23, "rev-vdW-DF2": 0.12, "RPBE": 0.97, "ωB97M-V": -0.04}, {"member": "Hf", "note": "F* + HfCl₄ → Cl* + HfFCl₃. Hf goes to a bridging F of the same La atom. The Hf–F bond is already made at the path's start, and its forming may have a barrier. In r²SCAN+rVV10 this path's own products lie 1.1 eV above the saddle.", "r²SCAN+rVV10": -1.49, "HSE06-D3(BJ)": -1.63, "rev-vdW-DF2": -1.05, "RPBE": 0.31, "ωB97M-V": -1.59}, {"member": "Si", "note": "F* + SiCl₄ → Cl* + SiFCl₃. Si goes to a bridging F of the same La atom. Its own record lists a doubt.", "r²SCAN+rVV10": -0.26, "HSE06-D3(BJ)": -0.4, "rev-vdW-DF2": -0.04, "RPBE": 0.99, "ωB97M-V": -0.31}, {"member": "Sn", "note": "F* + SnCl₄ → Cl* + SnFCl₃. Sn goes to a bridging F that isn't bonded to that La atom. In r²SCAN+rVV10 this path's own products lie 0.6 eV above the saddle.", "r²SCAN+rVV10": -0.38, "HSE06-D3(BJ)": -0.3, "rev-vdW-DF2": 0.09, "RPBE": 1.53, "ωB97M-V": -0.28}, {"member": "Ti", "note": "F* + TiCl₄ → Cl* + TiFCl₃. Ti goes to a bridging F of the same La atom. The Ti–F bond is already made at the path's start, and its forming may have a barrier. The path starts after a move of one of the surface's F, whose barrier is unknown. In r²SCAN+rVV10 this path's own products lie 0.5 eV above the saddle. Its own record lists a doubt. Its saddle is very loose, or another motion's.", "r²SCAN+rVV10": -0.89, "HSE06-D3(BJ)": -1.09, "rev-vdW-DF2": -0.57, "RPBE": 0.54, "ωB97M-V": -0.93}, {"member": "Zr", "note": "F* + ZrCl₄ → Cl* + ZrFCl₃. Zr goes to a bridging F that isn't bonded to that La atom. The Zr–F bond is already made at the path's start, and its forming may have a barrier. In r²SCAN+rVV10 this path's own products lie 1.2 eV above the saddle.", "r²SCAN+rVV10": -1.54, "HSE06-D3(BJ)": -1.68, "rev-vdW-DF2": -1.12, "RPBE": 0.26, "ωB97M-V": -1.64}], "agreement": {"margin": 0.03, "all methods but RPBE": {"on_each_member's_sign": {"agree": 5, "disagree": 2}, "on_each_pair's_order": {"agree": 19, "disagree": 1, "too_close_to_tell": 1}}, "all methods": {"on_each_member's_sign": {"agree": 1, "disagree": 6}, "on_each_pair's_order": {"agree": 18, "disagree": 2, "too_close_to_tell": 1}}, "HSE06-D3(BJ) against r²SCAN+rVV10": {"on_each_member's_sign": {"agree": 7, "disagree": 0}, "on_each_pair's_order": {"agree": 20, "disagree": 1}, "mean_difference": -0.0871, "mean_absolute_difference_as_percent_of_the_mean_size": 17.7, "mean_absolute_difference_in_changes_between_members_as_percent_of_their_mean_size": 13.0}, "rev-vdW-DF2 against r²SCAN+rVV10": {"on_each_member's_sign": {"agree": 5, "disagree": 2}, "on_each_pair's_order": {"agree": 19, "disagree": 1, "too_close_to_tell": 1}, "mean_difference": 0.296, "mean_absolute_difference_as_percent_of_the_mean_size": 36.2, "mean_absolute_difference_in_changes_between_members_as_percent_of_their_mean_size": 17.8}, "ωB97M-V against r²SCAN+rVV10": {"on_each_member's_sign": {"agree": 6, "disagree": 0}, "on_each_pair's_order": {"agree": 14, "disagree": 0, "too_close_to_tell": 1}, "mean_difference": -0.0317, "mean_absolute_difference_as_percent_of_the_mean_size": 8.5, "mean_absolute_difference_in_changes_between_members_as_percent_of_their_mean_size": 11.2}, "RPBE against r²SCAN+rVV10": {"on_each_member's_sign": {"agree": 1, "disagree": 6}, "on_each_pair's_order": {"agree": 18, "disagree": 2, "too_close_to_tell": 1}, "mean_difference": 1.43, "mean_absolute_difference_as_percent_of_the_mean_size": 175.3, "mean_absolute_difference_in_changes_between_members_as_percent_of_their_mean_size": 46.7}}}, {"quantity": "the adsorption energy, in eV", "methods_and_checks": ["A model of a step in thermal atomic layer etching. Materials and reagents are varied systematically, so this pair needn't be a known or workable etch. A star marks what is bound to the surface. Each gas is the one written molecule, though some would condense or form dimers, as those of Al and Ga do strongly. Plane-wave PAW DFT on slabs in the DFT code, with no zero-point terms. A learned potential proposed the structures, r²SCAN+rVV10 converged them, and any other method is a single point on those. This sort missed our check against the temperatures at which chlorosilanes begin to exchange Cl for F on fluoride powders, which tests only an order. Over 14 cases, the path's highest point over the free reagent in r²SCAN+rVV10 put 16 of 22 like pairs (73%) in the measured order, where the mark was 75% and chance gives 50%. No other reagent or sort of surface was tested. Si(CH₃)₄, which doesn't react, lay above SiCl₄ on 5 of the 5 fluorides that have both values, where the mark was 5 of 6. No single step's measured barrier was found. RPBE has no dispersion term, so can put a state that dispersion binds, as it does a large adsorbed molecule, far too high. The methods' agreement is therefore also counted without it. A search with twice the effort and another seed led DFT to a highest saddle or a product over 0.1 eV lower in 8 of 28 repeated cases (by up to 1.19 eV), and to another sort of outcome in 3. On bare oxides alone, it found a lower one in 4 of 7. "], "members": [{"member": "C", "note": "F* + CCl₄ → Cl* + CFCl₃. Its own record lists a doubt.", "r²SCAN+rVV10": -0.56, "HSE06-D3(BJ)": -0.61, "rev-vdW-DF2": -0.44, "RPBE": 0.29}, {"member": "Ge", "note": "F* + GeCl₄ → Cl* + GeFCl₃. The gas is bound as an adduct, by its Ge to the surface's F. Its own record lists a doubt.", "r²SCAN+rVV10": -0.7, "HSE06-D3(BJ)": -0.76, "rev-vdW-DF2": -0.48, "RPBE": 0.64, "ωB97M-V": -0.73}, {"member": "Hf", "note": "F* + HfCl₄ → Cl* + HfFCl₃. The gas is bound as an adduct, by its Hf to the surface's F.", "r²SCAN+rVV10": -2.06, "HSE06-D3(BJ)": -2.11, "rev-vdW-DF2": -1.54, "RPBE": 0.05, "ωB97M-V": -2.17}, {"member": "Si", "note": "F* + SiCl₄ → Cl* + SiFCl₃. The gas is bound as an adduct, by its Si to the surface's F. Its own record lists a doubt.", "r²SCAN+rVV10": -0.63, "HSE06-D3(BJ)": -0.76, "rev-vdW-DF2": -0.42, "RPBE": 0.73, "ωB97M-V": -0.7}, {"member": "Sn", "note": "F* + SnCl₄ → Cl* + SnFCl₃. The gas is bound as an adduct, by its Sn to the surface's F.", "r²SCAN+rVV10": -1.29, "HSE06-D3(BJ)": -1.32, "rev-vdW-DF2": -0.95, "RPBE": 0.22, "ωB97M-V": -1.26}, {"member": "Ti", "note": "F* + TiCl₄ → Cl* + TiFCl₃. The gas is bound as an adduct, by its Ti to the surface's F. Its own record lists a doubt.", "r²SCAN+rVV10": -1.31, "HSE06-D3(BJ)": -1.43, "rev-vdW-DF2": -0.99, "RPBE": 0.19, "ωB97M-V": -1.33}, {"member": "Zr", "note": "F* + ZrCl₄ → Cl* + ZrFCl₃. The gas is bound as an adduct, by its Zr to the surface's F.", "r²SCAN+rVV10": -2.12, "HSE06-D3(BJ)": -2.17, "rev-vdW-DF2": -1.62, "RPBE": -0.02, "ωB97M-V": -2.23}], "agreement": {"margin": 0.03, "all methods but RPBE": {"on_each_member's_sign": {"agree": 7, "disagree": 0}, "on_each_pair's_order": {"agree": 18, "disagree": 0, "too_close_to_tell": 3}}, "all methods": {"on_each_member's_sign": {"agree": 0, "disagree": 6, "too_close_to_tell": 1}, "on_each_pair's_order": {"agree": 17, "disagree": 2, "too_close_to_tell": 2}}, "HSE06-D3(BJ) against r²SCAN+rVV10": {"on_each_member's_sign": {"agree": 7, "disagree": 0}, "on_each_pair's_order": {"agree": 19, "disagree": 0, "too_close_to_tell": 2}, "mean_difference": -0.07, "mean_absolute_difference_as_percent_of_the_mean_size": 5.7, "mean_absolute_difference_in_changes_between_members_as_percent_of_their_mean_size": 5.5}, "rev-vdW-DF2 against r²SCAN+rVV10": {"on_each_member's_sign": {"agree": 7, "disagree": 0}, "on_each_pair's_order": {"agree": 19, "disagree": 0, "too_close_to_tell": 2}, "mean_difference": 0.319, "mean_absolute_difference_as_percent_of_the_mean_size": 25.7, "mean_absolute_difference_in_changes_between_members_as_percent_of_their_mean_size": 23.3}, "ωB97M-V against r²SCAN+rVV10": {"on_each_member's_sign": {"agree": 6, "disagree": 0}, "on_each_pair's_order": {"agree": 13, "disagree": 0, "too_close_to_tell": 2}, "mean_difference": -0.0517, "mean_absolute_difference_as_percent_of_the_mean_size": 4.6, "mean_absolute_difference_in_changes_between_members_as_percent_of_their_mean_size": 8.7}, "RPBE against r²SCAN+rVV10": {"on_each_member's_sign": {"agree": 0, "disagree": 6, "too_close_to_tell": 1}, "on_each_pair's_order": {"agree": 18, "disagree": 2, "too_close_to_tell": 1}, "mean_difference": 1.54, "mean_absolute_difference_as_percent_of_the_mean_size": 124.2, "mean_absolute_difference_in_changes_between_members_as_percent_of_their_mean_size": 66.9}}}, {"quantity": "the reaction energy, in eV", "methods_and_checks": ["A model of a step in thermal atomic layer etching. Materials and reagents are varied systematically, so this pair needn't be a known or workable etch. A star marks what is bound to the surface. Each gas is the one written molecule, though some would condense or form dimers, as those of Al and Ga do strongly. Plane-wave PAW DFT on slabs in the DFT code, with no zero-point terms. A learned potential proposed the structures, r²SCAN+rVV10 converged them, and any other method is a single point on those. This sort missed our check against the temperatures at which chlorosilanes begin to exchange Cl for F on fluoride powders, which tests only an order. Over 14 cases, the path's highest point over the free reagent in r²SCAN+rVV10 put 16 of 22 like pairs (73%) in the measured order, where the mark was 75% and chance gives 50%. No other reagent or sort of surface was tested. Si(CH₃)₄, which doesn't react, lay above SiCl₄ on 5 of the 5 fluorides that have both values, where the mark was 5 of 6. No single step's measured barrier was found. RPBE has no dispersion term, so can put a state that dispersion binds, as it does a large adsorbed molecule, far too high. The methods' agreement is therefore also counted without it. A search with twice the effort and another seed led DFT to a highest saddle or a product over 0.1 eV lower in 8 of 28 repeated cases (by up to 1.19 eV), and to another sort of outcome in 3. On bare oxides alone, it found a lower one in 4 of 7. "], "members": [{"member": "C", "note": "F* + CCl₄ → Cl* + CFCl₃. Its own record lists a doubt.", "r²SCAN+rVV10": -0.42, "HSE06-D3(BJ)": -0.48, "rev-vdW-DF2": -0.27, "RPBE": -0.16}, {"member": "Ge", "note": "F* + GeCl₄ → Cl* + GeFCl₃. Its own record lists a doubt.", "r²SCAN+rVV10": -0.08, "HSE06-D3(BJ)": -0.12, "rev-vdW-DF2": 0.01, "RPBE": 0.16, "ωB97M-V": -0.12}, {"member": "Hf", "note": "F* + HfCl₄ → Cl* + HfFCl₃.", "r²SCAN+rVV10": -0.35, "HSE06-D3(BJ)": -0.42, "rev-vdW-DF2": -0.31, "RPBE": -0.18, "ωB97M-V": -0.42}, {"member": "Si", "note": "F* + SiCl₄ → Cl* + SiFCl₃. Its own record lists a doubt.", "r²SCAN+rVV10": -0.7, "HSE06-D3(BJ)": -0.73, "rev-vdW-DF2": -0.58, "RPBE": -0.4, "ωB97M-V": -0.74}, {"member": "Sn", "note": "F* + SnCl₄ → Cl* + SnFCl₃.", "r²SCAN+rVV10": 0.17, "HSE06-D3(BJ)": 0.13, "rev-vdW-DF2": 0.23, "RPBE": 0.36, "ωB97M-V": 0.14}, {"member": "Ti", "note": "F* + TiCl₄ → Cl* + TiFCl₃. Its own record lists a doubt.", "r²SCAN+rVV10": -0.37, "HSE06-D3(BJ)": -0.44, "rev-vdW-DF2": -0.31, "RPBE": -0.19, "ωB97M-V": -0.46}, {"member": "Zr", "note": "F* + ZrCl₄ → Cl* + ZrFCl₃.", "r²SCAN+rVV10": -0.35, "HSE06-D3(BJ)": -0.43, "rev-vdW-DF2": -0.31, "RPBE": -0.19, "ωB97M-V": -0.44}], "agreement": {"margin": 0.03, "all methods but RPBE": {"on_each_member's_sign": {"agree": 6, "disagree": 0, "too_close_to_tell": 1}, "on_each_pair's_order": {"agree": 15, "disagree": 3, "too_close_to_tell": 3}}, "all methods": {"on_each_member's_sign": {"agree": 6, "disagree": 1}, "on_each_pair's_order": {"agree": 15, "disagree": 3, "too_close_to_tell": 3}}, "HSE06-D3(BJ) against r²SCAN+rVV10": {"on_each_member's_sign": {"agree": 7, "disagree": 0}, "on_each_pair's_order": {"agree": 18, "disagree": 0, "too_close_to_tell": 3}, "mean_difference": -0.0557, "mean_absolute_difference_as_percent_of_the_mean_size": 16.0, "mean_absolute_difference_in_changes_between_members_as_percent_of_their_mean_size": 7.3}, "rev-vdW-DF2 against r²SCAN+rVV10": {"on_each_member's_sign": {"agree": 6, "disagree": 0, "too_close_to_tell": 1}, "on_each_pair's_order": {"agree": 15, "disagree": 3, "too_close_to_tell": 3}, "mean_difference": 0.08, "mean_absolute_difference_as_percent_of_the_mean_size": 23.0, "mean_absolute_difference_in_changes_between_members_as_percent_of_their_mean_size": 15.7}, "ωB97M-V against r²SCAN+rVV10": {"on_each_member's_sign": {"agree": 6, "disagree": 0}, "on_each_pair's_order": {"agree": 12, "disagree": 0, "too_close_to_tell": 3}, "mean_difference": -0.06, "mean_absolute_difference_as_percent_of_the_mean_size": 17.8, "mean_absolute_difference_in_changes_between_members_as_percent_of_their_mean_size": 9.2}, "RPBE against r²SCAN+rVV10": {"on_each_member's_sign": {"agree": 6, "disagree": 1}, "on_each_pair's_order": {"agree": 15, "disagree": 0, "too_close_to_tell": 6}, "mean_difference": 0.214, "mean_absolute_difference_as_percent_of_the_mean_size": 61.5, "mean_absolute_difference_in_changes_between_members_as_percent_of_their_mean_size": 19.9}}}]}